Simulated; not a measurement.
{"formula": "CaAuP", "space_group": "P6_3/mmc", "property": "Seebeck coefficient against doping and temperature", "of": {"carriers": "electrons"}, "method": {"name": "Boltzmann equation at a constant relaxation time, on HSE06's bands with spin–orbit coupling", "program": "The DFT code and BoltzTraP2 26.3.1", "known_error": "In our tests on five undoped semimetals at 300 K, it had the wrong sign in two, and missed the measured coefficients by 8 to 79 μV/K, while it gave another, Fe₂VAl, a false gap of about 1 eV. In later tests with the DFT code on ScAs and WSi₂, whose bands overlap by over 1 eV, it had the right signs, and missed their small coefficients by up to 7 μV/K. Our only test on a doped crystal whose bands overlap by over 0.1 eV in r²SCAN was Cu₃SbSe₄, which is really a semiconductor, and there it missed measured coefficients by up to 370 μV/K. Our tests had bands that were fitted to HSE06's levels at fewer k-points."}, "notes": ["Each mass is that of one parabolic band with as many electrons and the same conductivity or Seebeck coefficient. Those are of the electrons alone, and count the undoped crystal's own among them.", "While one sign of carrier conducts, the coefficient depends on how the relaxation time changes with energy, and not on its length. The second set of values has scattering in proportion to the density of states, which in doped crystals missed measurements by more, nearly always falling short, and sometimes had the wrong sign. Among undoped semimetals it had the measured sign in CoSi, NbP, NbAs, TaAs and ScAs, but on r²SCAN's bands not in Fe₂VAl.", "Doping only moves the Fermi level in the static crystal's bands, which is crude at 10²¹ per cm³. Phonon drag and polarons are left out, and whether the crystal can be so doped or so heated isn't calculated."], "caution": "Some of these results are doubtful; see the notes after them.", "structure": {"cell": {"a": 4.263, "c": 7.927}, "sites": [["Ca", "2a", 0, 0, 0], ["Au", "2c", "1/3", "2/3", 0.25], ["P", "2d", "1/3", "2/3", 0.75]], "relaxed_in": "r²SCAN", "starting_structure": "a measured one from the Crystallography Open Database"}, "values": {"net_doping_per_cm3": [1e+18, 1e+19, 1e+20, 1e+21], "seebeck_coefficient_microvolt_per_K": {"300 K": [-92, -108, -89, -54], "600 K": [-79, -100, -157, -102], "900 K": [-44, -56, -141, -138]}, "seebeck_coefficient_with_scattering_by_density_of_states_microvolt_per_K": {"300 K": [-53, -63, 33, 8], "600 K": [3, -3, -7, 43], "900 K": [39, 37, 23, 38]}, "seebeck_coefficient_by_axis_microvolt_per_K": {"a": {"300 K": [-96, -109, -77, -45], "600 K": [-71, -90, -138, -87], "900 K": [-23, -34, -115, -120]}, "c": {"300 K": [23, -78, -281, -78], "600 K": [-175, -211, -304, -145], "900 K": [-204, -219, -285, -185]}}, "conductivity_over_relaxation_time_1e18_per_ohm_m_s": {"300 K": [4.4, 5.6, 18, 70], "600 K": [7.2, 7.6, 14, 64], "900 K": [12, 12, 15, 59]}, "conductivity_over_relaxation_time_by_axis_1e18_per_ohm_m_s": {"a": {"300 K": [6.4, 8.2, 26, 78], "600 K": [10, 11, 19, 72], "900 K": [16, 16, 19, 65]}, "c": {"300 K": [0.44, 0.4, 3.0, 54], "600 K": [1.8, 1.9, 4.7, 50], "900 K": [4.1, 4.2, 6.8, 47]}}, "undoped_seebeck_coefficient_microvolt_per_K": {"300 K": -89, "600 K": -77, "900 K": -42}, "undoped_seebeck_coefficient_with_scattering_by_density_of_states_microvolt_per_K": {"300 K": -51, "600 K": 4, "900 K": 39}, "undoped_seebeck_coefficient_by_axis_microvolt_per_K": {"a": {"300 K": -94, "600 K": -68, "900 K": -22}, "c": {"300 K": 31, "600 K": -170, "900 K": -203}}, "undoped_conductivity_over_relaxation_time_1e18_per_ohm_m_s": {"300 K": 4.3, "600 K": 7.2, "900 K": 12}, "undoped_conductivity_over_relaxation_time_by_axis_1e18_per_ohm_m_s": {"a": {"300 K": 6.2, "600 K": 9.9, "900 K": 16}, "c": {"300 K": 0.45, "600 K": 1.8, "900 K": 4.0}}, "undoped_carriers_of_each_sign_per_cm3": {"300 K": 9.4e+18, "600 K": 2.6e+19, "900 K": 5.6e+19}, "fermi_level_above_the_conduction_band_bottom_eV": {"300 K": [0.05, 0.07, 0.15, 0.29], "600 K": [0.02, 0.03, 0.1, 0.27], "900 K": [-0.03, -0.02, 0.04, 0.23]}, "conductivity_mass_in_electron_masses": {"300 K": [0.087, 0.091, 0.16, 0.4], "600 K": [0.18, 0.19, 0.23, 0.44], "900 K": [0.3, 0.31, 0.33, 0.48]}, "seebeck_mass_in_electron_masses": {"300 K": [0.39, 0.41, 0.68, 1.8], "600 K": [0.77, 0.79, 0.98, 1.9], "900 K": [1.2, 1.2, 1.3, 1.9]}, "highest_power_factor_over_relaxation_time_1e10_W_per_m_K2_s": {"300 K": 22, "600 K": 67, "900 K": 110}, "doping_at_that_power_factor_per_cm3": {"300 K": 6e+20, "600 K": 1e+21, "900 K": 1e+21}, "seebeck_coefficient_at_that_power_factor_microvolt_per_K": {"300 K": -67, "600 K": -102, "900 K": -138}, "with_a_coefficient_of_at_least_100_microvolt_per_K": {"highest_power_factor_over_relaxation_time_1e10_W_per_m_K2_s": {"300 K": 11}, "doping_at_that_power_factor_per_cm3": {"300 K": 4e+19}, "seebeck_coefficient_at_that_power_factor_microvolt_per_K": {"300 K": -100}}, "overlap_of_these_bands_eV": 0.06}, "ground_state": {"method": "r²SCAN", "program": "dft", "energy_above_hull_meV_per_atom": 0, "magnetic_order": "none"}, "notes_on_the_results": {"notes": ["HSE06's levels were calculated at every k-point. A rough fit to them, from r²SCAN's bands, served only to choose the first of those k-points.", "The bands have an overlap of 0.06 eV, against an overlap of 0.30 eV in r²SCAN with spin–orbit coupling. A narrow gap or an overlap can change much with the method, and these results with it.", "Within 0.3 eV of their bottom, the conduction bands have minima at a point near k = (0, 0, 0.23) (2 valleys), at a point near k = (0, 0, 0.21) (2 valleys, 0.03 eV higher) and at a point near k = (0.5, 0, 0.31) (6 valleys, 0.17 eV higher). Here k is in the reciprocal axes of the conventional cell. Valleys with a barrier of under 15 meV between them count as one. Where two bands cross, the interpolation can make the crossing look like a valley.", "The sums count the calculated bands' states within 1.2 eV of the band edges, with BoltzTraP2's limit on the Fermi function's argument (fd._FD_XMAX) set to 60. For the second set, our script finds the mean squared velocity at each energy in bins of 0.005 meV, on up to eight randomly shifted k-meshes.", "BoltzTraP2 interpolated the bands from 186 k-points that symmetry leaves distinct, and misses further points near the edges by about 3 meV. As a check, the sums were repeated with those further points in the interpolation, and on a coarser mesh of the interpolated bands, each time with other random shifts. That changes the given tables of Seebeck coefficients and conductivities by 7% or less, with a coefficient's size taken as at least 86 μV/K and at most 500.", "If the real crystal has a gap, even HSE06 may leave it too narrow or closed, since the structure was relaxed without one, which can move the bonds that set it.", "The undoped crystal's own electrons and holes change the coefficient by 10 μV/K or more up to 10¹⁹ per cm³ at 300 K, up to 10²⁰ at 600 K and up to 10²⁰ at 900 K, and the second set's often at heavier doping and lower temperature too. Those values hang on the overlap, and on giving electrons and holes the same relaxation time.", "The undoped values hang on the overlap, and the coefficient above all on the assumption that electrons and holes have the same relaxation time. At 600 and 900 K the two sets disagree even in its sign, so the bands alone don't settle it.", "The values without an axis are for grains of all orientations side by side. It can conduct under 5% as well along c as it does at best, so the coefficient there is of little use, and a few carriers of the other sign can set it.", "The highest power factor is sought among the dopings of 10¹⁷ to 10²¹ per cm³ that give the coefficient the carriers' own sign, and leave the Fermi level within 0.5 eV of the overlap. At 600 and 900 K it is still rising at one of those limits. At 300 K its coefficient is under 100 μV/K in size, so the carriers' own conduction of heat would leave a poor thermoelectric."]}, "run_times": {"this_property": ["r²SCAN+SOC single point with band energies, 6 runs (6 atoms, 600 k-points): from 9 s (bands at 10 k-points) to 29 s (bands at 121 k-points) on 16 vCPUs (AMD EPYC), summing to 1.9 min.", "Gaussian-process model of a hybrid's correction to the bands, 5 runs: 1 to 2 s each on 4 vCPUs (AMD EPYC), summing to 7 s.", "HSE06+SOC single point with band energies, 9 runs (6 atoms, 75 k-points, light settings): from 61 s (bands at 2 k-points) to 38 min (bands at 115 k-points) on 16 vCPUs, summing to 1.7 h.", "BoltzTraP2, band interpolation and Boltzmann transport, 3 runs (6 atoms, 6 bands): from 39 s to 44 s (both of those: 186 irreducible k-points) on 4 vCPUs (Intel Xeon), summing to 2.1 min.", "BoltzTraP2, band interpolation and search for valleys (6 atoms, 6 bands, 186 irreducible k-points): 22 s on 4 vCPUs (Intel Xeon).", "Together these used 29 vCPU-hours."]}}